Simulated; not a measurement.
{"step": "SiI2N(CH3)2* → N(CH3)2* + SiI2*", "face": "Mo₅Si₃(110)", "about": "Part of a network of reactions for the thermal atomic layer deposition of Mo5Si3 on itself. The slab was cut from the crystal at rev-vdW-DF2's lattice (a = 9.661, c = 4.905 Å), and is 6.8 Å thick, with its lowest 39% of atoms held and Si outermost. In rev-vdW-DF2 it had the lowest surface energy of 18 endings of 3 low-index faces that aren't polar, each in its smallest cell, at chemical potentials midway between those of the film's equilibria with its two neighbouring solids. In rev-vdW-DF2's tests of this slab with Cl, CO and an adatom, a finer k-mesh than the energies' moved an energy of adsorption by up to 0.01 eV (0.7%), a wider cell (where the site was the same) by 0.010 eV (0.5%), and more held layers by 0.11 eV (5.8%), where the percentages are of those energies' mean size.", "method": "Plane-wave PAW DFT in our DFT code. rev-vdW-DF2 made the structures and vibrations, from starts that learned potentials proposed, and r²SCAN+rVV10, optB88-vdW and RPBE are single points on those structures. optB88-vdW is close kin to rev-vdW-DF2, so their agreement shows little, and RPBE has no dispersion, so it binds large fragments too weakly. A star marks what is adsorbed. Each fragment is alone in its cell on a clean face, where a film that grows is crowded and rough. Energies are electronic, with no zero-point energy unless they say so. The slab is Mo30Si24, with its lowest 21 atoms held, in a cell of 1.01 nm² by 25 Å, with a dipole correction. Its k-mesh is 2×2 shifted for structures and 3×3 for energies, which are extrapolated from a Gaussian smearing of 0.2 eV. Each energy had a search for lower electronic states. rev-vdW-DF2's also tested for a magnet, and the other methods have spin only where it found one. Wavenumbers are with the slab held still, so by the reduced mass the stretch of a bond to one of its atoms is too low, by up to about half where that atom is much the lighter. Reactants and products are each at their lowest found, and apart, from runs that aren't among those timed here. Atoms count as bonded within 1.22 times the sum of their covalent radii plus 0.1 Å, and hollows of different stacking aren't told apart.", "search": "The learned potential PET-MAD began 18 scans and 40 guesses with the bonds half made, and refined the lowest, which it also tried at 24 other places. Another learned potential climbed from 32 copies of the lowest tops. DFT tried 1 of the lowest paths, and a lower one may exist. Moves between sites and conformers are taken to be faster than the step. One calculator jumped between all these structures, which is the likely cause of any warning on its trajectory's energy.", "known_errors": ["Against 15 barriers of small molecules on Ru, Rh, Ir and NiAl, derived from measurements (three are those of functionals that match molecular beams, one of them RPBE), the mean absolute error was 0.41 eV (46% of the mean size) in rev-vdW-DF2, 0.50 (55%) in r²SCAN+rVV10, 0.35 (39%) in optB88-vdW and 0.16 (18%) in RPBE. On average rev-vdW-DF2 put the 7 from the gas 0.56 eV (77%) too low, the 5 splittings on the surface 0.29 eV (31%) too low and the 3 recombinations 0.28 eV (22%) too high. In rev-vdW-DF2, 29 differences between them of over 0.2 eV (0.87 on average) were 58% off, and 86% had the right sign. So rev-vdW-DF2 missed our pass mark (0.2 eV and 25%, with differences under 50% off and 85% right in sign). RPBE met it. Trends between faces are barely tested. No measured case had a halogen, a precursor or a large ligand, or was on Mo or a silicide.", "A random 162 steps were searched again on PET-MAD alone, about three times as hard and from another seed. In rev-vdW-DF2 its top was over 0.1 eV lower (about 14% of a typical barrier) in 24, and that much higher in 11. Only 10 of the lower ones were converged saddles that lead to the products, and those were at most 0.5 eV lower.", "As a test of the program alone, VASP made r²SCAN+rVV10 single points on the same structures for 1099 steps of smaller fragments without spin. Its barriers differed from our DFT code's by a mean 0.004 eV (0.6% of their mean size), and by at most 0.03."], "outcome": "The top is a saddle that was converged on DFT's forces, with a negative curvature along its mode. DFT relaxations from its two sides gave the structures before and after it. Those could stop at 0.05 eV/Å, so either may be a shelf and no true minimum.", "top_above_the_reactants_eV": {"rev-vdW-DF2": 0.51, "r²SCAN+rVV10": 0.55, "optB88-vdW": 0.51, "RPBE": 0.3, "range": "0.25 eV, 53% of their mean size (0.04 eV without RPBE)"}, "reaction_energy_eV": {"rev-vdW-DF2": -0.69, "r²SCAN+rVV10": -0.72, "optB88-vdW": -0.69, "RPBE": -0.77, "range": "0.08 eV, 11% of their mean size (0.03 eV without RPBE)", "signs": "agree"}, "rates": {"about": "By transition-state theory, at kT/h over the highest in free energy of the top and the two sides, with no tunnelling, diffusion or count of equivalent paths. Where two fragments meet, a constant is per site, and is to be multiplied by both coverages. The adsorbate's atoms vibrate harmonically on a rigid slab, with imaginary modes and those under 50 cm⁻¹ raised to that, which understates the entropy of what is loosely bound.", "°C": [200, 300, 400], "forward": {"rev-vdW-DF2_zero_point_change_to_the_top_eV": -0.06, "rev-vdW-DF2_prefactor_over_the_top_at_300_°C_per_s": "2.4e+13", "log10_rate_constant_per_s": {"rev-vdW-DF2": [8.6, 9.5, 10.1], "r²SCAN+rVV10": [8.1, 9.1, 9.8], "optB88-vdW": [8.5, 9.4, 10.1], "RPBE": [10.7, 11.2, 11.6], "range": [2.6, 2.1, 1.8], "range_without_RPBE": [0.5, 0.4, 0.3]}}, "backward": {"rev-vdW-DF2_zero_point_change_to_the_top_eV": -0.02, "rev-vdW-DF2_prefactor_over_the_top_at_300_°C_per_s": "8.9e+12", "log10_rate_constant_per_s": {"rev-vdW-DF2": [0.4, 2.6, 4.2], "r²SCAN+rVV10": [-0.3, 2.0, 3.7], "optB88-vdW": [0.3, 2.6, 4.1], "RPBE": [1.7, 3.7, 5.1], "range": [2.0, 1.7, 1.4], "range_without_RPBE": [0.7, 0.6, 0.5]}}}, "in_rev-vdW-DF2": {"apart": {"SiI2N(CH3)2*": "N to 1 Mo; Si to 2 Mo", "N(CH3)2*": "N to 2 Mo", "SiI2*": "Si to 2 Mo"}, "along_the_path": {"before": {"eV_against_the_top_on_the_structures_mesh": -0.44, "parting_N5–Si10_Å": 1.98, "bonded": "N to 1 Si; Si to 1 Mo and 1 Si"}, "top": {"eV_against_the_top_on_the_structures_mesh": 0.0, "parting_N5–Si10_Å": 2.81, "bonded": "N to 1 Si; Si to 2 Mo"}, "after": {"eV_against_the_top_on_the_structures_mesh": -0.71, "parting_N5–Si10_Å": 4.13, "bonded": "N to 1 Si; Si to 2 Mo"}}, "at_the_top": {"bonds_to_the_slab_Å": {"N5–Si(s)": [1.83], "Si10–Mo(s)": [2.41, 3.06]}, "own_bonds_Å": {"C1–N5": 1.47, "N5–C6": 1.47, "Si10–I11": 2.5, "Si10–I12": 2.5}, "bader_charge_e": -0.78, "bader_charges_e": {"C1": 0.31, "N5": -1.34, "C6": 0.31, "Si10": 0.77, "I11": -0.44, "I12": -0.46}, "work_function_eV": {"clean": 4.92, "with_it": 4.53}, "d_band_centre_of_the_bonded_atoms_when_clean_eV": -0.32, "largest_move_of_a_slab_atom_Å": 0.18, "wavenumbers_cm-1": "151i 17 30 36 59 64 100 102 115 152 184 251 276 312 323 327 395 526 896 1021 1057 1106 1115 1194 1379 1401 1406 1423 1424 1440 2870 2874 2928 2956 2981 3001", "structure_Å": "C1 0.00 0.00 2.75; H2 -0.08 -0.40 3.77; H3 0.33 1.06 2.81; H4 -1.00 -0.03 2.31; N5 0.94 -0.83 1.99; C6 2.22 -0.89 2.71; H7 2.87 -1.67 2.28; H8 2.03 -1.17 3.76; H9 2.76 0.07 2.68; Si10 -0.07 -3.38 1.37; I11 -2.14 -2.93 2.71; I12 1.36 -4.69 2.96; Si(s) 1.02 -0.61 0.17; Mo(s) 0.55 -2.96 -0.92; Mo(s) -1.30 -4.95 -0.96"}}, "run_times": ["a search for a fragment's poses with the learned potential PET-MAD (66 atoms): 655 s on 16 vCPUs (Intel Xeon).", "a search for a step's saddles with the learned potential PET-MAD (66 atoms): 1,108 s on 16 vCPUs (Intel Xeon).", "rev-vdW-DF2 search for a saddle and its ends in our DFT code, with the learned potential PET-MAD choosing the steps (66 atoms): 446 s on 16 vCPUs (AMD EPYC).", "rev-vdW-DF2 relaxation of a slab in our DFT code (54 atoms): 20 s on 16 vCPUs (AMD EPYC).", "rev-vdW-DF2 single point on a slab in our DFT code, with a search for lower electronic states, 3 runs (54 to 66 atoms): 17 to 279 s each on 16 vCPUs (AMD EPYC, Intel Xeon).", "r²SCAN+rVV10 single point on a slab in our DFT code, with a search for lower electronic states, 2 runs (54 to 66 atoms): 51 to 90 s each on 16 vCPUs (AMD EPYC).", "optB88-vdW single point on a slab in our DFT code, with a search for lower electronic states, 2 runs (54 to 66 atoms): 41 to 101 s each on 16 vCPUs (Intel Xeon).", "RPBE single point on a slab in our DFT code, with a search for lower electronic states, 2 runs (54 to 66 atoms): 36 to 41 s each on 16 vCPUs (AMD EPYC, Intel Xeon).", "searches for saddles and their ends with a learned potential, and not DFT (66 atoms): 27 s on one shared H100.", "rev-vdW-DF2 force constants of an adsorbate by finite differences in our DFT code, 2 runs (66 atoms): 339 to 687 s each on 16 vCPUs (AMD EPYC)."]}